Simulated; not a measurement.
{"formula": "CuAu", "space_group": "Imma", "property": "plasma frequency and Fermi velocity", "method": {"name": "r²SCAN", "program": "The DFT code and BoltzTraP2 26.3.1", "known_error": "In our tests on 28 metals, its plasma frequencies missed the measured ones by 13% in the median and were mostly too high, most of all in the magnets Fe and FeSn, at 1.7 and 2.6 times the measured."}, "notes": ["BoltzTraP2 interpolated the bands from 15000 irreducible k-points. The sums over the Fermi surface are at 300 K, without spin–orbit coupling. The plasma frequency is Drude's, unscreened. All electrons are taken to have one mean free path λ, which isn't calculated. Correlations that make electrons heavier are left out."], "structure": {"cell": {"a": 3.62, "b": 4, "c": 40.198}, "sites": [["Cu", "4e", 0, 0.25, 0.0249], ["Cu", "4e", 0, 0.25, 0.1247], ["Cu", "4e", 0, 0.25, 0.2266], ["Cu", "4e", 0, 0.25, 0.8252], ["Cu", "4e", 0, 0.25, 0.9251], ["Au", "4e", 0, 0.25, 0.3255], ["Au", "4e", 0, 0.25, 0.4253], ["Au", "4e", 0, 0.25, 0.5249], ["Au", "4e", 0, 0.25, 0.6246], ["Au", "4e", 0, 0.25, 0.7237]], "relaxed_in": "r²SCAN", "starting_structure": "a calculated one from the Materials Project"}, "values": {"plasma_frequency_eV": 7.34, "rms_fermi_velocity_1e5_m_per_s": 10.6, "resistivity_times_mean_free_path_1e-16_ohm_m2": 10.3, "lowest_plasma_frequency_eV": 7.26, "highest_plasma_frequency_eV": 7.45, "resistivity_times_mean_free_path_along_best_axis_1e-16_ohm_m2": 10.1, "resistivity_times_mean_free_path_along_worst_axis_1e-16_ohm_m2": 10.5}, "ground_state": {"method": "r²SCAN", "program": "dft", "energy_above_hull_meV_per_atom": 0, "magnetic_order": "none"}, "notes_on_the_results": {"notes": ["The plasma frequency is 7.45 eV along a, 7.31 along b and 7.26 along c, with a root mean square of 7.34. On their own k-mesh, these sums have 0.27 states per eV and atom at the Fermi level.", "The resistivity times λ is 10.1 × 10⁻¹⁶ Ω m² along c, 10.3 along b and 10.5 along a, with a harmonic mean of 10.3."]}, "run_times": {"this_property": ["r²SCAN single point with band energies, 68 runs (20 atoms, 192 k-points): from 17 s (bands at 70 k-points) to 95 s (bands at 439 k-points) on 16 vCPUs (AMD EPYC), summing to 81 min.", "BoltzTraP2, band interpolation and Boltzmann transport, 5 runs (20 atoms, 15 bands): from 25 s (70 irreducible k-points) to 86 s (2,662 irreducible k-points) on 4 vCPUs (AMD EPYC), summing to 3.7 min.", "BoltzTraP2, band interpolation and Boltzmann transport, 2 runs (20 atoms, 15 bands): 4.5 min (7,028 irreducible k-points) and 14 min (15,000 irreducible k-points) on 32 vCPUs.", "Together these used 32 vCPU-hours."]}}